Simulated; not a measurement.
{"formula": "Ti2NiPtGe2", "space_group": "Pm", "property": "orbital make-up of the electronic states", "method": {"name": "r²SCAN, with Löwdin's projections of the states", "program": "our DFT code", "known_error": "In our tests on 61 crystals, our DFT code and VASP agreed within 0.05 eV on a centre and 1 point on a share nine times in ten, but another choice of orbitals often changes a share by 10 to 60% of itself, and typically moves a centre by 0.1 eV, or by 0.3 for an early metal's d and 0.7 for a metal's p."}, "notes": ["Our DFT code projects the states on free atoms' orbitals, made orthogonal by Löwdin's method, and our own script averages over energy, so counts and shares are approximate.", "A shell's centre is the mean energy of the middle 80% of its filled states, over all its element's atoms, and its marks are the means around their 10% and 90% points. Its count includes its share of the bonds, so a formally empty shell has one too.", "Energies are from the valence-band top, and states are counted down to −12 eV, or −17 for Ti 3d, Ge 4s and Ge 4p. A shell may have gaps between its marks, so its centre is a mean and needn't be a level. Weight in a distant band can pull a mark far out, and the centre too.", "The shares of the highest filled and the lowest empty state are means over any states that are degenerate with them. Those within 0.3 eV can differ, since a flatter band nearby can outweigh that state.", "The rest of the states lies in shells that aren't named, such as most elements' outer s, or in no orbital, as between the atoms. Most metals' empty p shells aren't projected on, so their neighbours' counts and shares take in part of that weight.", "These states are calculated without spin–orbit coupling, which would split Pt 5d.", "The remaining notes are on the crystal's structure and ground state.", "In an intermetallic compound, boride, carbide or silicide of a transition metal, the gap in r²SCAN can be too wide as well as too narrow."], "values": {"filled_shells": {"Ti 3d": {"electrons_per_atom": 2.8, "centre_eV": -1.95, "lower_mark_eV": -5.3, "upper_mark_eV": -0.4}, "Ni 3d": {"electrons_per_atom": 8.8, "centre_eV": -2.54, "lower_mark_eV": -3.5, "upper_mark_eV": -1.4}, "Pt 5d": {"electrons_per_atom": 8.8, "centre_eV": -4.33, "lower_mark_eV": -5.6, "upper_mark_eV": -2.6}, "Ge 4s": {"electrons_per_atom": 1.5, "centre_eV": -8.95, "lower_mark_eV": -10.2, "upper_mark_eV": -3.9}, "Ge 4p": {"electrons_per_atom": 3.2, "centre_eV": -3.05, "lower_mark_eV": -5.6, "upper_mark_eV": -0.7}}, "shares_within_0.3_eV_of_the_valence_band_top_percent": {"Ti 3d": 75, "Ge 4p": 14, "Ni 3d": 3, "Pt 5d": 2, "the rest": 6}, "shares_within_0.3_eV_of_the_conduction_band_bottom_percent": {"Ti 3d": 55, "Ni 3d": 22, "Ge 4p": 15, "Pt 5d": 6, "the rest": 2}, "shares_of_the_highest_filled_state_percent": {"Ti 3d": 83, "Ge 4p": 7, "Ni 3d": 2, "Pt 5d": 1, "the rest": 6}, "shares_of_the_lowest_empty_state_percent": {"Ti 3d": 50, "Ni 3d": 25, "Ge 4p": 16, "Pt 5d": 8, "the rest": 2}}, "structure": {"cell": {"a": 7.11, "b": 4.085, "c": 13.583, "beta": 99.67}, "sites": [["Ti", "1a", 0, 0, 0], ["Ti", "1a", 0.239, 0, 0.7487], ["Ti", "1a", 0.4857, 0, 0.4847], ["Ti", "1a", 0.7517, 0, 0.2477], ["Ti", "1b", 0.2315, 0.5, 0.2454], ["Ti", "1b", 0.4762, 0.5, 0.992], ["Ti", "1b", 0.737, 0.5, 0.7437], ["Ti", "1b", 0.9869, 0.5, 0.4853], ["Ni", "1a", 0.0544, 0, 0.184], ["Ni", "1a", 0.2985, 0, 0.9328], ["Ni", "1a", 0.8025, 0, 0.4277], ["Ni", "1b", 0.2992, 0.5, 0.4263], ["Pt", "1a", 0.5477, 0, 0.6777], ["Pt", "1b", 0.0501, 0.5, 0.679], ["Pt", "1b", 0.5521, 0.5, 0.1826], ["Pt", "1b", 0.8016, 0.5, 0.9341], ["Ge", "1a", 0.1158, 0, 0.3679], ["Ge", "1a", 0.3542, 0, 0.1175], ["Ge", "1a", 0.6021, 0, 0.8713], ["Ge", "1a", 0.8596, 0, 0.6073], ["Ge", "1b", 0.1219, 0.5, 0.8725], ["Ge", "1b", 0.3578, 0.5, 0.6065], ["Ge", "1b", 0.616, 0.5, 0.3731], ["Ge", "1b", 0.8767, 0.5, 0.1249]], "relaxed_in": "r²SCAN", "starting_structure": "a calculated one from the Open Quantum Materials Database"}, "ground_state": {"method": "r²SCAN", "program": "our DFT code", "energy_above_hull_meV_per_atom": 23, "magnetic_order": "none"}, "run_times": {"this_property": ["Our DFT code, r²SCAN single point with density of states (24 atoms, 84 k-points, 560-point k-mesh for the density of states): 3.6 min on 16 vCPUs (AMD EPYC)."]}}